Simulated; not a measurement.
{"formula": "Mg3Zr2TiN6", "space_group": "C2/m", "property": "Seebeck coefficient against doping and temperature", "of": {"carriers": "holes"}, "method": {"name": "Boltzmann equation at a constant relaxation time, on HSE06's bands with spin–orbit coupling, as our own script fitted them to its levels and r²SCAN's", "program": "The DFT code and BoltzTraP2 26.3.1", "known_error": "In our only tests with gaps over 1 eV in r²SCAN, on three oxides and TiCoSb, whose gaps reach 2.2 eV, it fell short of all 14 measured coefficients, typically by a third."}, "notes": ["BoltzTraP2 interpolated the bands from 563 k-points that symmetry leaves distinct, and misses further points near the edges by about 3 meV.", "Each mass is that of one parabolic band with as many holes and the same conductivity or Seebeck coefficient.", "The values without an axis are for grains of all orientations side by side. In so low a symmetry the axes are the conductivity's principal ones, which are found anew at each doping and temperature.", "While one sign of carrier conducts, the coefficient depends on how the relaxation time changes with energy, and not on its length. The second set of values has scattering in proportion to the density of states, which in doped crystals missed measurements by more, nearly always falling short, and sometimes had the wrong sign.", "Doping only moves the Fermi level in the static crystal's bands, which is crude at 10²¹ per cm³. Phonon drag and polarons are left out, and whether the crystal can be so doped or so heated isn't calculated."], "caution": "Some of these results are doubtful; see the notes after them.", "values": {"net_doping_per_cm3": [1e+18, 1e+19, 1e+20, 1e+21], "seebeck_coefficient_microvolt_per_K": {"300 K": [522, 331, 179, 74], "600 K": [673, 476, 288, 130], "900 K": [740, 542, 347, 167]}, "seebeck_coefficient_with_scattering_by_density_of_states_microvolt_per_K": {"300 K": [400, 211, 66, 52], "600 K": [546, 350, 174, 84], "900 K": [636, 439, 251, 114]}, "seebeck_coefficient_by_axis_microvolt_per_K": {"best conducting": {"300 K": [493, 302, 150, 73], "600 K": [648, 451, 268, 121], "900 K": [728, 530, 337, 180]}, "second": {"300 K": [524, 332, 168, 74], "600 K": [669, 472, 284, 130], "900 K": [746, 548, 354, 167]}, "third": {"300 K": [611, 420, 256, 77], "600 K": [715, 517, 319, 138], "900 K": [747, 549, 350, 152]}}, "conductivity_over_relaxation_time_1e18_per_ohm_m_s": {"300 K": [0.041, 0.4, 3.6, 28], "600 K": [0.032, 0.32, 3.1, 28], "900 K": [0.029, 0.29, 2.9, 27]}, "conductivity_over_relaxation_time_by_axis_1e18_per_ohm_m_s": {"best conducting": {"300 K": [0.061, 0.59, 4.6, 32], "600 K": [0.038, 0.38, 3.5, 29], "900 K": [0.032, 0.32, 3.1, 28]}, "second": {"300 K": [0.042, 0.42, 3.9, 26], "600 K": [0.033, 0.32, 3.1, 28], "900 K": [0.03, 0.3, 2.9, 28]}, "third": {"300 K": [0.018, 0.19, 2.3, 26], "600 K": [0.026, 0.26, 2.7, 27], "900 K": [0.027, 0.27, 2.7, 26]}}, "undoped_seebeck_coefficient_microvolt_per_K": {"900 K": -364}, "undoped_seebeck_coefficient_with_scattering_by_density_of_states_microvolt_per_K": {"900 K": -671}, "undoped_seebeck_coefficient_by_axis_microvolt_per_K": {"best conducting": {"900 K": -422}, "second": {"900 K": -346}, "third": {"900 K": -313}}, "undoped_conductivity_over_relaxation_time_1e18_per_ohm_m_s": {"900 K": 0.00025}, "undoped_conductivity_over_relaxation_time_by_axis_1e18_per_ohm_m_s": {"best conducting": {"900 K": 0.00027}, "second": {"900 K": 0.00026}, "third": {"900 K": 0.00022}}, "undoped_carriers_of_each_sign_per_cm3": {"900 K": 2800000000000000.0}, "fermi_level_below_the_valence_band_top_eV": {"300 K": [-0.08, -0.02, 0.06, 0.19], "600 K": [-0.24, -0.12, 0.0, 0.17], "900 K": [-0.44, -0.26, -0.08, 0.15]}, "conductivity_mass_in_electron_masses": {"300 K": [0.69, 0.71, 0.78, 1.0], "600 K": [0.87, 0.88, 0.9, 1.0], "900 K": [0.96, 0.96, 0.97, 1.0]}, "seebeck_mass_in_electron_masses": {"300 K": [1.2, 1.3, 1.7, 2.6], "600 K": [2.0, 2.0, 2.1, 2.5], "900 K": [2.2, 2.3, 2.3, 2.4]}, "highest_power_factor_over_relaxation_time_1e10_W_per_m_K2_s": {"300 K": 16, "600 K": 47, "900 K": 76}, "doping_at_that_power_factor_per_cm3": {"300 K": 5e+20, "600 K": 1e+21, "900 K": 1e+21}, "seebeck_coefficient_at_that_power_factor_microvolt_per_K": {"300 K": 102, "600 K": 130, "900 K": 167}, "gap_of_these_bands_eV": 1.72}, "structure": {"cell": {"a": 13.66, "b": 3.15, "c": 6.25, "beta": 102.65}, "sites": [["Mg", "2a", 0, 0, 0], ["Mg", "4i", 0.3379, 0, 0.6682], ["Zr", "4i", 0.3354, 0, 0.1729], ["Ti", "2c", 0, 0, 0.5], ["N", "4i", 0.1583, 0, 0.5819], ["N", "4i", 0.1676, 0, 0.0782], ["N", "4i", 0.4985, 0, 0.2684]], "relaxed_in": "r²SCAN", "starting_structure": "a calculated one from the Alexandria database"}, "ground_state": {"method": "r²SCAN", "program": "dft", "energy_above_hull_meV_per_atom": 31, "magnetic_order": "none"}, "notes_on_the_results": {"notes": ["The bands are r²SCAN's, corrected by a fit to HSE06's own levels at 45 k-points. Near the edges the fit misses a point that is left out of it by about 2 meV, on average.", "The bands have a gap of 1.72 eV, against a gap of 1.09 eV in r²SCAN with spin–orbit coupling.", "Within 0.3 eV of their top, the valence bands have maxima at Γ (one valley) and at Γ (one valley, 0.04 eV lower).", "The undoped values hang on the gap, and the coefficient above all on the assumption that electrons and holes have the same relaxation time. At 900 K they hold only for a perfect crystal, since a real one's defects can outnumber so few carriers. At 900 K the coefficient can be tens of μV/K off, since the sums count no state over 18 kT from the Fermi level. At 300 and 600 K the gap is too wide for the sums to give them.", "The highest power factor is sought among the dopings of 10¹⁷ to 10²¹ per cm³ that give the coefficient the carriers' own sign, and leave the Fermi level within 0.5 eV of the gap. At 600 and 900 K it is still rising at one of those limits.", "The remaining notes are on the crystal's structure and ground state.", "At its size, the gap in r²SCAN is typically 20 to 40% too narrow, by our tests, and can be under half the real one."]}, "run_times": {"this_property": ["r²SCAN+SOC single point with band energies, 7 runs (12 atoms, 80 k-points): from 10 s (bands at 130 k-points) to 39 s (bands at 131 k-points) on 16 vCPUs, summing to 2.2 min.", "Gaussian-process model of a hybrid's correction to the bands, 3 runs: 1 to 2 s each on 4 vCPUs (AMD EPYC), summing to 4 s.", "HSE06+SOC single point with band energies, 2 runs (12 atoms, 36 k-points, light settings): 25 s (bands at 18 k-points) and 52 s (bands at 14 k-points) on 16 vCPUs.", "BoltzTraP2, band interpolation and Boltzmann transport (12 atoms, 7 bands, 563 irreducible k-points): 6 s on 4 vCPUs (AMD EPYC).", "BoltzTraP2, band interpolation and search for valleys (12 atoms, 7 bands, 563 irreducible k-points): 5 s on 4 vCPUs (AMD EPYC).", "Together these used 57 vCPU-minutes."]}}